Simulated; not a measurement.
{"material": "amorphous SiO₂/largely crystalline HfO₂ with an oxide layer of 50% C and 50% Ta", "family": "dipole layers between amorphous silica and largely crystalline hafnia", "design": {"dopant": "Ta", "codopant": "C", "share": 50}, "added_cations_1e14_per_cm2": {"C": 3.63, "Ta": 3.63}, "method": "Learned potentials made this structure. NEP89 quenched the two films, and PET-MAD relaxed them, and then, with every mass set to 25 u, melted the middle of the stack at 5000 K, held it at 3200 K for 4.5 ps, cooled it to 1400 K in 9 ps and then to 100 K, and relaxed it. r²SCAN at 500 eV (PAW, Γ point, dipole correction) then relaxed it for up to 12 steps, towards 0.12 eV/Å. Atoms tagged 0 stayed where the potentials put them, and those tagged 2 moved as one body. The undoped stacks' and crystalline oxides' values were calculated beforehand in the DFT code, with the same PAW files. A threshold shift is the vacuum step of a blank, which is the same stack with a layer of HfO₂, less this stack's. In trials with C alone, no chain of bonds joined the silica to the hafnia in 12 of 16 cells. The shift of such a cell is that of two separate faces with the oxide between them, and not of a bonded gate stack. About half of the carbon was free CO₂.", "check_against_measurements": "This method missed its check: for six elements, differences between mean shifts were 0.32 V off, where 0.25 was allowed and predicting no change gives 0.44. That supports a large change's direction, and not its size. The other quantities are unchecked.", "limits": "There is no silicon channel, gate metal or fixed charge, and the layer was put at the interface by hand. The potentials have no explicit long-range electrostatics. PET-MAD's energies favour large dipoles more than r²SCAN's do, so it probably exaggerates differences between layers. The slab's free faces can set its gap. The melt's height is fixed by an assumed volume for each oxide, which the added thickness mostly repeats.", "note": "This is one small glass. Its step scatters from glass to glass by 0.6 to 1.2 V, depending on the layer, so only the mean of many is a prediction. A state's shares are as the DFT code divides it among the atoms, and another division would give other shares.", "zero_of_the_shifts": "The blank only adds HfO₂ to HfO₂, which should shift nothing, yet its vacuum step lies 0.26 ± 0.05 V from that of the stack with no layer, for an unknown cause. So the zero of these shifts is unsure by about that much, and those from the blank were mostly more negative than the measured ones.", "threshold_shift_of_all_cells_V": {"mean": -0.28, "standard_error": 0.088, "cells": 122, "mean_from_the_stack_with_no_layer": -0.017}, "r2SCAN": {"vacuum_step_hafnia_less_silica_eV": -1.241, "slab_gap_eV": 3.771, "highest_filled_state_shares": {"O": 0.96, "Si": 0.0, "Hf": 0.04, "Ta": 0.0, "C": 0.0}, "lowest_empty_state_shares": {"O": 0.4, "Si": 0.0, "Hf": 0.43, "Ta": 0.16, "C": 0.0}, "threshold_shift_V": -0.344, "largest_force_left_eV_per_angstrom": 0.237, "dopants": {"C": {"effective_coordination_number": 2.22, "oxygen_bond_angstrom": 1.191, "share_of_its_oxygens_on_Si": 0.0, "share_of_its_oxygens_on_Hf": 0.44}, "Ta": {"effective_coordination_number": 4.74, "oxygen_bond_angstrom": 1.925, "share_of_its_oxygens_on_Si": 0.28, "share_of_its_oxygens_on_Hf": 0.67}}, "Si_O_Si_bridges": 45, "oxygens_on_one_Si": 6, "O_O_bonds": 0}, "structure_from_the_learned_potentials": {"cell_angstrom": [10.5, 10.5, 30.0], "elements": "O O Si O O O O Si O O O Si O O O Si O Si Si O O O O O O O Si O Si Si O O O Si O O Si O Si O Si O O O O Si O O Si O Si O O O O Si O O Si O O Si Si O O Si Si O Si Si O O O Hf O Hf O Hf Hf Hf Hf Hf O O O O O Hf O O O O O O O Hf O Hf O Hf O Hf O O Hf O Hf O Hf O O O Hf O O O O Hf O O O O O Hf O Hf Hf O O O Hf O Hf O O O O Hf O Hf O O O O O Ta O O C O O Ta O O O Ta O C C C O O Ta O O O O O O O", "tags": "01110110011110011111010011011001010100000110011000001100011110110000110111122212122222121112121122212221112212111122212212121121121111112222212111111111111111111111111111", "positions_angstrom": [[8.967, 6.445, 8.239], [10.263, 0.196, 13.32], [0.435, 3.006, 11.388], [4.877, 6.843, 9.789], [9.405, 0.626, 8.125], [8.494, 6.225, 12.427], [9.183, 4.895, 10.384], [9.169, 3.607, 6.37], [5.308, 5.463, 5.411], [9.006, 1.678, 17.626], [4.628, 0.229, 11.464], [7.204, 6.441, 11.452], [3.645, 8.095, 11.797], [7.286, 8.563, 8.003], [1.901, 3.538, 7.652], [0.848, 0.384, 12.126], [8.414, 10.494, 10.522], [2.008, 4.329, 9.027], [9.676, 10.297, 9.537], [2.886, 9.577, 9.824], [4.008, 9.13, 7.492], [3.583, 4.72, 9.184], [6.119, 5.39, 7.844], [0.86, 5.498, 8.912], [5.509, 1.004, 14.429], [6.314, 3.279, 15.642], [3.455, 10.267, 8.487], [6.544, 4.944, 11.072], [3.392, 9.636, 11.364], [6.698, 5.622, 6.292], [3.082, 10.198, 5.33], [0.414, 0.118, 10.556], [2.336, 0.606, 7.663], [9.982, 0.814, 14.832], [7.866, 4.524, 5.945], [1.264, 1.942, 12.245], [9.377, 0.523, 6.498], [7.292, 7.122, 5.936], [1.704, 3.716, 6.049], [3.676, 7.601, 5.196], [1.979, 0.696, 6.069], [2.192, 10.036, 12.373], [5.987, 7.202, 12.185], [3.804, 6.419, 7.376], [4.608, 0.813, 9.01], [5.215, 4.14, 11.724], [6.721, 1.799, 10.191], [8.884, 2.026, 6.046], [8.414, 7.812, 8.913], [9.402, 3.874, 7.955], [4.685, 5.792, 8.567], [0.396, 0.261, 5.921], [0.19, 4.34, 12.307], [4.573, 2.891, 10.875], [2.661, 4.949, 5.486], [9.754, 5.168, 8.86], [0.123, 4.007, 5.688], [9.404, 2.372, 11.058], [8.009, 1.437, 11.125], [4.121, 5.368, 11.855], [7.673, 7.391, 10.261], [7.172, 8.71, 6.369], [9.146, 4.781, 12.065], [1.41, 3.337, 10.153], [8.358, 9.813, 6.0], [4.127, 9.036, 5.875], [3.829, 6.07, 5.793], [2.122, 2.226, 5.493], [4.591, 6.868, 11.408], [5.145, 1.429, 10.414], [5.762, 9.239, 5.703], [9.721, 8.734, 9.133], [2.426, 5.866, 14.23], [5.485, 3.645, 20.225], [3.763, 3.913, 21.238], [3.855, 9.423, 23.269], [0.354, 5.542, 24.749], [2.102, 1.587, 24.372], [5.898, 7.024, 20.91], [7.351, 4.179, 23.279], [3.808, 6.827, 18.586], [2.104, 6.839, 24.377], [9.094, 5.59, 22.797], [7.356, 7.987, 24.804], [9.091, 0.339, 22.786], [0.353, 7.985, 24.8], [3.854, 3.359, 18.839], [0.353, 4.176, 23.274], [7.953, 6.932, 20.43], [1.021, 10.486, 18.672], [7.196, 4.38, 21.144], [5.606, 8.309, 22.988], [6.423, 3.236, 18.34], [2.102, 5.588, 22.794], [0.404, 4.194, 21.066], [1.141, 9.225, 17.163], [7.351, 2.734, 24.802], [7.353, 9.425, 23.269], [9.1, 3.063, 22.985], [9.063, 5.039, 20.52], [9.102, 8.309, 22.985], [0.352, 9.424, 23.27], [7.348, 0.292, 24.743], [0.543, 9.145, 21.158], [4.8, 3.658, 16.949], [6.581, 0.025, 18.469], [9.099, 1.588, 24.371], [5.602, 3.062, 22.988], [2.185, 10.28, 20.385], [5.605, 5.591, 22.795], [0.627, 5.103, 16.475], [9.039, 10.483, 19.684], [10.275, 1.528, 19.245], [9.438, 5.092, 18.622], [3.855, 0.289, 24.742], [2.105, 3.06, 22.982], [0.354, 2.732, 24.794], [9.263, 8.533, 20.105], [5.6, 0.34, 22.784], [3.854, 7.984, 24.799], [2.166, 5.659, 19.37], [2.104, 8.31, 22.985], [10.498, 6.745, 20.354], [5.605, 6.838, 24.382], [1.08, 2.948, 18.22], [1.909, 7.137, 21.093], [5.601, 1.585, 24.372], [0.91, 7.578, 14.605], [3.993, 9.846, 21.168], [0.345, 0.292, 24.742], [2.189, 3.591, 20.053], [8.355, 3.845, 13.182], [0.462, 6.271, 18.199], [6.044, 1.584, 20.358], [2.079, 7.399, 17.27], [7.016, 9.218, 21.036], [7.35, 5.542, 24.759], [9.102, 6.84, 24.381], [3.85, 2.732, 24.801], [3.853, 4.176, 23.276], [2.1, 0.337, 22.789], [2.383, 8.349, 19.575], [3.853, 5.542, 24.751], [5.333, 5.623, 19.628], [0.451, 2.13, 15.196], [7.507, 1.726, 18.716], [4.448, 5.608, 17.174], [8.232, 6.29, 15.565], [1.67, 6.715, 14.422], [1.502, 1.714, 20.46], [2.99, 3.411, 16.007], [7.173, 2.657, 14.052], [3.852, 6.977, 21.188], [10.084, 8.14, 18.202], [8.5, 1.461, 14.911], [5.646, 10.183, 20.11], [4.47, 1.375, 17.061], [3.748, 0.509, 17.582], [7.871, 7.293, 15.104], [5.088, 10.422, 14.493], [5.239, 8.244, 19.33], [8.696, 2.595, 19.985], [1.219, 3.371, 16.381], [3.799, 0.279, 18.9], [10.476, 10.149, 15.861], [7.382, 1.376, 12.587], [7.506, 8.302, 14.667], [5.68, 3.513, 13.114], [2.949, 10.271, 16.888], [4.644, 9.365, 14.567]]}, "structure_after_r2SCAN": {"cell_angstrom": [10.5, 10.5, 30.0], "elements": "O O Si O O O O Si O O O Si O O O Si O Si Si O O O O O O O Si O Si Si O O O Si O O Si O Si O Si O O O O Si O O Si O Si O O O O Si O O Si O O Si Si O O Si Si O Si Si O O O Hf O Hf O Hf Hf Hf Hf Hf O O O O O Hf O O O O O O O Hf O Hf O Hf O Hf O O Hf O Hf O Hf O O O Hf O O O O Hf O O O O O Hf O Hf Hf O O O Hf O Hf O O O O Hf O Hf O O O O O Ta O O C O O Ta O O O Ta O C C C O O Ta O O O O O O O", "tags": "01110110011110011111010011011001010100000110011000001100011110110000110111122212122222121112121122212221112212111122212212121121121111112222212111111111111111111111111111", "positions_angstrom": [[8.967, 6.445, 8.239], [10.369, 0.093, 13.271], [0.471, 2.968, 11.35], [4.915, 6.818, 9.801], [9.405, 0.626, 8.125], [8.574, 6.221, 12.43], [9.201, 4.888, 10.379], [9.169, 3.607, 6.37], [5.308, 5.463, 5.411], [9.254, 1.57, 17.473], [4.722, 0.182, 11.44], [7.267, 6.424, 11.469], [3.708, 8.062, 11.799], [7.286, 8.563, 8.003], [1.901, 3.538, 7.652], [0.925, 0.339, 12.071], [8.469, 10.442, 10.504], [2.013, 4.335, 9.02], [9.721, 10.27, 9.507], [2.931, 9.543, 9.822], [4.008, 9.13, 7.492], [3.583, 4.728, 9.189], [6.119, 5.39, 7.844], [0.86, 5.498, 8.912], [5.814, 0.792, 14.481], [6.524, 3.174, 15.602], [3.455, 10.267, 8.487], [6.618, 4.922, 11.105], [3.476, 9.602, 11.346], [6.698, 5.622, 6.292], [3.082, 10.198, 5.33], [0.476, 0.076, 10.508], [2.336, 0.606, 7.663], [10.142, 0.733, 14.783], [7.866, 4.524, 5.945], [1.3, 1.905, 12.201], [9.377, 0.523, 6.498], [7.292, 7.122, 5.936], [1.704, 3.716, 6.049], [3.676, 7.601, 5.196], [1.979, 0.696, 6.069], [2.286, 10.032, 12.341], [6.044, 7.17, 12.2], [3.804, 6.419, 7.376], [4.608, 0.813, 9.01], [5.297, 4.096, 11.745], [6.777, 1.756, 10.137], [8.884, 2.026, 6.046], [8.414, 7.812, 8.913], [9.402, 3.874, 7.955], [4.685, 5.792, 8.567], [0.396, 0.261, 5.921], [0.258, 4.315, 12.26], [4.655, 2.869, 10.866], [2.661, 4.949, 5.486], [9.754, 5.168, 8.86], [0.123, 4.007, 5.688], [9.453, 2.336, 10.992], [8.067, 1.397, 11.067], [4.199, 5.323, 11.878], [7.713, 7.398, 10.284], [7.172, 8.71, 6.369], [9.221, 4.78, 12.046], [1.443, 3.31, 10.123], [8.358, 9.813, 6.0], [4.127, 9.036, 5.875], [3.829, 6.07, 5.793], [2.122, 2.226, 5.493], [4.652, 6.825, 11.422], [5.202, 1.403, 10.396], [5.762, 9.239, 5.703], [9.744, 8.713, 9.089], [3.224, 6.356, 14.399], [5.764, 3.464, 20.132], [4.031, 3.739, 21.127], [4.122, 9.258, 23.15], [0.62, 5.377, 24.63], [2.369, 1.422, 24.254], [6.191, 6.824, 20.791], [7.617, 4.014, 23.16], [4.072, 6.674, 18.541], [2.37, 6.674, 24.258], [9.36, 5.425, 22.679], [7.622, 7.822, 24.685], [9.358, 0.174, 22.667], [0.62, 7.82, 24.681], [4.116, 3.187, 18.752], [0.62, 4.011, 23.156], [8.218, 6.766, 20.296], [1.307, 10.331, 18.52], [7.472, 4.216, 21.032], [5.873, 8.144, 22.87], [6.68, 3.054, 18.253], [2.369, 5.424, 22.675], [0.68, 4.056, 20.964], [1.379, 9.081, 16.999], [7.617, 2.569, 24.683], [7.619, 9.26, 23.151], [9.366, 2.898, 22.867], [9.337, 4.88, 20.388], [9.369, 8.144, 22.867], [0.619, 9.259, 23.152], [7.614, 0.127, 24.625], [0.775, 9.025, 21.039], [4.999, 3.528, 16.888], [6.818, -0.133, 18.349], [9.365, 1.424, 24.253], [5.868, 2.898, 22.869], [2.438, 10.116, 20.262], [5.871, 5.426, 22.677], [0.899, 5.006, 16.327], [9.287, 10.335, 19.497], [10.553, 1.376, 19.06], [9.7, 4.941, 18.495], [4.121, 0.124, 24.624], [2.371, 2.895, 22.864], [0.62, 2.568, 24.676], [9.523, 8.401, 19.989], [5.867, 0.175, 22.665], [4.12, 7.819, 24.681], [2.4, 5.482, 19.262], [2.37, 8.145, 22.866], [10.755, 6.596, 20.234], [5.871, 6.673, 24.263], [1.353, 2.83, 18.079], [2.158, 6.935, 20.994], [5.868, 1.42, 24.254], [1.888, 8.225, 14.743], [4.252, 9.673, 21.056], [0.612, 0.127, 24.623], [2.448, 3.429, 19.952], [8.452, 3.814, 13.137], [0.722, 6.136, 18.077], [6.341, 1.405, 20.261], [2.339, 7.259, 17.22], [7.309, 9.078, 20.921], [7.616, 5.378, 24.641], [9.368, 6.675, 24.263], [4.116, 2.567, 24.683], [4.12, 4.011, 23.158], [2.367, 0.172, 22.671], [2.636, 8.18, 19.519], [4.12, 5.377, 24.632], [5.648, 5.431, 19.512], [0.664, 2.01, 15.097], [7.78, 1.548, 18.599], [4.679, 5.467, 17.104], [9.284, 7.047, 15.388], [2.568, 7.276, 14.596], [1.741, 1.556, 20.323], [3.238, 3.298, 15.872], [7.323, 2.582, 13.999], [4.109, 6.729, 20.975], [10.361, 8.008, 18.1], [8.682, 1.428, 14.83], [5.91, 10.015, 20.002], [4.682, 1.231, 16.96], [4.003, 0.333, 17.479], [8.681, 7.917, 14.903], [5.4, 10.211, 14.397], [5.524, 8.076, 19.238], [8.991, 2.421, 19.863], [1.464, 3.268, 16.244], [4.062, 0.108, 18.796], [10.591, 10.063, 15.82], [7.459, 1.309, 12.531], [8.073, 8.784, 14.426], [5.776, 3.428, 13.112], [3.238, 10.059, 16.784], [4.962, 9.146, 14.344]]}, "run_times": ["melt and quench of 2 cells with the learned potential PET-MAD, 64 runs (170 atoms): 2,721 to 7,234 s each on 4 vCPUs (AMD EPYC, Intel Xeon).", "r²SCAN relaxation, 125 runs (170 atoms): 143 to 1,451 s each on 16 vCPUs (AMD EPYC, Intel Xeon).", "HSE06 single point, 4 runs (170 atoms): 526 to 774 s each on 16 vCPUs (AMD EPYC, Intel Xeon)."]}